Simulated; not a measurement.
{"conductor": "W (bcc)", "boundary": "Σ5 (210)[001] symmetric tilt boundary", "disorientation_deg": 36.9, "guest": "S", "series": ["The resistance that guests add to the Σ5 (210)[001] symmetric tilt boundary of W (bcc)", "The resistance that S adds to conductors' grain boundaries"], "method": "Landauer transmission at zero bias between two semi-infinite perfect crystals, from plane-wave PAW DFT in our DFT code, in r²SCAN, PBEsol, LAK (the meta-GGA of Lebeda, Aschebrock and Kümmel) and PBEsol+SOC (with spin–orbit coupling), all on one structure. The junction's potential comes from a slab of 277 atoms, with about 15 Å or more of each crystal, k-points that span 38 Å or more, a Gaussian smearing of 0.1 eV and no search for lower electronic states. Each crystal's potential comes from a bulk run of its own. The plane waves fade out smoothly around 330 eV in r²SCAN, 330 eV in PBEsol, 570 eV in LAK and 330 eV in PBEsol+SOC. The conductance per area, G, is averaged over the electrons' energies at 300 K, with the atoms at rest, and is summed over 440 inequivalent k-points in r²SCAN, which the program refined. With G₁ and G₂ the perfect crystals' ballistic conductances, the specific resistance is 1/G − (1/G₁ + 1/G₂)/2, a formula that takes the arriving electrons' directions to be randomised. 1 fΩ m² is 10⁻¹⁵ Ω m². Those sizes and methods are of the cell with 1.11 guests per nm². The clean boundary has the same cutoffs, in its own repeat.", "structure_found_by": "The clean boundary is flat, ordered and at 0 K. 7,752 trials on interatomic potentials, ranked by the learned potential PET-MAD, proposed its forms. r²SCAN relaxed the best in a periodic bicrystal, whose boundaries are about 13 Å apart, and this is the lowest that ended soundly, or the simplest that ties with it. It was then set between two perfect crystals at r²SCAN's lattice, which were held at the offset of that bicrystal's grains, and r²SCAN relaxed the 20 Å between them again, in a slab with about 7 Å or more of each. At 1.11 guests per nm², a learned potential proposed the guest's sites, r²SCAN relaxed 8 of them, and the lowest sound one was taken. Every cell was relaxed as a bicrystal with guests at one of its two boundaries, whose grains could part and slide, and then between perfect crystals as the clean one was. The guests are an ordered array, and not a random one. The dilute guest had no moment over 0.1 μB, so no cell has spin.", "tests": "On 15 ordered grain boundaries in 11 conductors, 25 Å of each crystal in the slab changed the resistance by at most 0.5%. Relaxing a region about 10 Å thicker around each of those boundaries changed its resistance by at most 2%. As a second code, SIESTA with TBtrans repeated 200 of our smaller ordered boundaries in PBEsol, on the same structures and by the same formula. Of those, 95 had a guest, and 183 were drawn at random. It gave no result on 2 more. Our DFT code's whole resistance differed from SIESTA's by a median 1.3%, and by at most 20%. In seven null tests, in which the guest was the host's own atom in a shaken supercell, the resistance came within 1.5% of the clean boundary's, and our margin for a real change is twice that. Without the refined run, what the guests add in the main method moved by a median 0.2% of the clean boundary's resistance, and by at most 3%, in 51 cells of 19 cases. A null test at copper's coherent twin was then 3.6% off, so without that run the margin is 7% at a boundary that reflects under a tenth.", "lab_check": "We found no usable measurement of what a known amount of an impurity adds to a boundary's resistance. On elemental metals' clean boundaries this method missed its lab check, as in earlier studies, since real polycrystals resisted up to several times as much.", "the_dilute_site": {"about": "In r²SCAN, PBEsol and RPBE, on r²SCAN's structures, scaled to each method's lattice, at a fixed length and at 0 K. A negative energy favours the boundary over the guest's lowest site in the bulk. In 20 tests, twice the area moved such an energy by about 0.04 eV on average (3 to 6% of the mean size), and by 0.2 eV at most. The lab check above isn't of these energies.", "sort": "in place of W", "distance_from_the_boundary's_plane_A": 0.0, "segregation_energy_eV": {"r²SCAN": -3.61, "PBEsol": -3.15, "RPBE": -3.12}}, "by_coverage": [{"guests_per_nm2": 1.11, "guests'_spacing_along_their_rows_and_between_those_A": [7.1, 12.7], "doubts": ["Some of these results are doubtful; see the notes after them."], "results": {"r²SCAN": {"specific_resistance_fOhm_m2": 1.41, "conductance_per_fOhm_m2": 0.3867, "perfect_crystal's_ballistic_conductance_per_fOhm_m2": 0.853, "percent_of_channels_reflected": 54.6, "program's_estimate_of_the_k_sum's_error_in_the_conductance_percent": 0.8}, "PBEsol": {"specific_resistance_fOhm_m2": 1.3, "conductance_per_fOhm_m2": 0.4216, "perfect_crystal's_ballistic_conductance_per_fOhm_m2": 0.935, "percent_of_channels_reflected": 54.9, "program's_estimate_of_the_k_sum's_error_in_the_conductance_percent": 0.7}, "LAK": {"specific_resistance_fOhm_m2": 1.65, "conductance_per_fOhm_m2": 0.3348, "perfect_crystal's_ballistic_conductance_per_fOhm_m2": 0.747, "percent_of_channels_reflected": 55.2, "program's_estimate_of_the_k_sum's_error_in_the_conductance_percent": 0.9}, "PBEsol+SOC": {"specific_resistance_fOhm_m2": 1.61, "conductance_per_fOhm_m2": 0.3486, "perfect_crystal's_ballistic_conductance_per_fOhm_m2": 0.792, "percent_of_channels_reflected": 56.0, "program's_estimate_of_the_k_sum's_error_in_the_conductance_percent": 1.0}}, "clean_boundary's_specific_resistance_fOhm_m2": {"r²SCAN": 1.41, "PBEsol": 1.33, "LAK": 1.59, "PBEsol+SOC": 1.59}, "added_resistance_fOhm_m2": {"r²SCAN": 0.0, "PBEsol": -0.03, "LAK": 0.06, "PBEsol+SOC": 0.02}, "added_as_percent_of_the_clean": {"r²SCAN": 0, "PBEsol": -2, "LAK": 4, "PBEsol+SOC": 1}, "agreement": "The change is within our margin of 3% in some of the methods.", "in_r²SCAN": {"guest's_neighbours_within_1.25_times_its_shortest_bonds_A": {"W": [2.37, 2.37, 2.4, 2.4, 2.54, 2.55]}, "widening_over_the_clean_boundary_A": -0.04, "grains'_slide_from_the_start_A": 0.22, "largest_change_in_a_distance_under_3.5_A_from_the_start_A": 0.11, "guest's_Bader_charge_e": -1.24}, "notes_on_the_results": {"doubts": ["In r²SCAN and PBEsol and LAK and PBEsol+SOC this cell or the clean one lacks the second, refined self-consistent run, so their difference is less sure.", "In the transmission's longer slab r²SCAN leaves a force of 0.14 eV/Å on a relaxed atom."]}}], "the_boundary": {"about": "In r²SCAN, for the clean boundary in the periodic bicrystal. A bond joins atoms within 3.83 Å. An atom is disturbed if its neighbours lie, as a root mean square, over a tenth of the shortest bond from their places in either grain.", "lattice_constants_A": [3.169, 3.169, 3.169], "energy_J_m2": 2.856, "excess_volume_A3_per_A2": 0.3, "repeat's_area_A2": 89.8, "the_boundary's_plane_is": "no mirror or glide plane", "disturbed_atoms_per_nm2": 36.7, "net_bonds_missing_per_nm2": 4.5, "shortest_distances_A": {"bicrystal": {"W–W": 2.52}, "bulk": {"W–W": 2.74}}}, "structure_at_1.11_guests_per_nm2": {"guest's_place_among_the_atoms_between_counted_from_0": 54, "repeat_in_the_plane_A": [[12.676, 0.0, 0.0], [0.0, 7.0861, 0.0]], "lower_crystal": {"fills_the_heights_below_A": 3.428, "vectors_A": [[3.169, 0.0, 0.0], [0.0, 7.0861, 0.0], [-1.5845, 2.1258, 0.7086]], "atoms_A": [["W", 8.737, 0.003, 6.617]]}, "atoms_between_A": [["W", 2.399, 5.674, 3.776], ["W", 5.569, 5.675, 3.776], ["W", 8.739, 5.674, 3.778], ["W", 11.907, 5.673, 3.777], ["W", 0.812, 0.711, 4.492], ["W", 3.981, 0.712, 4.492], ["W", 7.152, 0.713, 4.492], ["W", 10.322, 0.712, 4.494], ["W", 11.906, 2.834, 5.2], ["W", 2.398, 2.834, 5.197], ["W", 5.568, 2.835, 5.195], ["W", 8.738, 2.833, 5.199], ["W", 10.321, 4.964, 5.909], ["W", 0.812, 4.963, 5.906], ["W", 3.982, 4.964, 5.903], ["W", 7.153, 4.968, 5.911], ["W", 5.566, 0.008, 6.615], ["W", 8.741, 0.003, 6.624], ["W", 2.397, 0.003, 6.618], ["W", 11.907, 0.001, 6.622], ["W", 7.15, 2.12, 7.33], ["W", 3.98, 2.123, 7.331], ["W", 10.321, 2.119, 7.336], ["W", 0.815, 2.117, 7.333], ["W", 5.568, 4.256, 8.007], ["W", 8.739, 4.252, 8.013], ["W", 2.402, 4.253, 8.011], ["W", 11.908, 4.248, 8.018], ["W", 3.98, 6.391, 8.743], ["W", 7.157, 6.389, 8.757], ["W", 0.812, 6.383, 8.751], ["W", 10.322, 6.383, 8.766], ["W", 5.56, 1.408, 9.464], ["W", 8.729, 1.408, 9.463], ["W", 2.394, 1.398, 9.465], ["W", 11.912, 1.394, 9.466], ["W", 7.127, 3.568, 10.108], ["W", 3.976, 3.558, 10.109], ["W", 0.82, 3.539, 10.109], ["W", 10.304, 3.551, 10.117], ["W", 8.767, 5.662, 10.814], ["W", 5.586, 5.705, 10.821], ["W", 2.452, 5.689, 10.849], ["W", 12.017, 5.663, 10.874], ["W", 7.08, 0.755, 11.661], ["W", 10.33, 0.711, 11.678], ["W", 3.904, 0.685, 11.723], ["W", 0.768, 0.668, 11.758], ["W", 5.468, 2.866, 12.147], ["W", 8.617, 2.866, 12.146], ["W", 2.323, 2.892, 12.146], ["W", 11.826, 2.914, 12.153], ["W", 7.189, 5.211, 13.007], ["W", 4.375, 5.269, 13.142], ["S", 9.326, 6.29, 13.215], ["W", 1.586, 5.264, 13.273], ["W", 11.45, 5.192, 13.416], ["W", 6.847, 2.923, 14.271], ["W", 3.67, 2.891, 14.28], ["W", 0.522, 2.859, 14.28], ["W", 10.047, 2.852, 14.285], ["W", 5.225, 0.659, 14.662], ["W", 2.089, 0.678, 14.7], ["W", 8.333, 0.709, 14.754], ["W", 11.587, 0.746, 14.763], ["W", 6.646, 5.655, 15.556], ["W", 3.535, 5.681, 15.575], ["W", 0.399, 5.697, 15.601], ["W", 9.894, 5.656, 15.615], ["W", 8.362, 3.544, 16.315], ["W", 5.17, 3.531, 16.32], ["W", 2.013, 3.549, 16.317], ["W", 11.537, 3.56, 16.32], ["W", 6.752, 1.388, 16.96], ["W", 3.595, 1.39, 16.959], ["W", 0.429, 1.399, 16.961], ["W", 9.936, 1.4, 16.967], ["W", 8.342, 6.375, 17.663], ["W", 5.175, 6.375, 17.676], ["W", 11.507, 6.381, 17.669], ["W", 2.008, 6.383, 17.683], ["W", 6.756, 4.241, 18.41], ["W", 3.586, 4.244, 18.415], ["W", 9.926, 4.245, 18.416], ["W", 0.42, 4.248, 18.419], ["W", 5.173, 2.11, 19.095], ["W", 8.343, 2.111, 19.093], ["W", 2.008, 2.115, 19.095], ["W", 11.515, 2.112, 19.097], ["W", 6.757, 7.079, 19.804], ["W", 3.591, -0.005, 19.808], ["W", 9.924, -0.004, 19.804], ["W", 0.423, 0.0, 19.811], ["W", 11.512, 4.961, 20.516], ["W", 8.343, 4.957, 20.519], ["W", 5.176, 4.955, 20.521], ["W", 2.007, 4.956, 20.523], ["W", 0.42, 2.828, 21.232], ["W", 9.926, 2.825, 21.228], ["W", 6.757, 2.826, 21.227], ["W", 3.59, 2.826, 21.229], ["W", 2.008, 0.704, 21.934], ["W", 11.513, 0.705, 21.935], ["W", 8.343, 0.704, 21.934], ["W", 5.176, 0.703, 21.935], ["W", 3.589, 5.667, 22.65], ["W", 0.419, 5.667, 22.65], ["W", 9.926, 5.667, 22.649], ["W", 6.757, 5.666, 22.65]], "upper_crystal": {"fills_the_heights_above_A": 22.999, "vectors_A": [[-3.169, 0.0, 0.0], [0.0, -7.0861, 0.0], [1.5845, -2.1258, 0.7086]], "atoms_A": [["W", 9.927, -0.004, 19.81]]}}, "run_times": ["r²SCAN relaxation between two leads, in our DFT code (189 atoms): 26 s on one H200.", "r²SCAN relaxation of a bicrystal and its third vector, in our DFT code, 2 runs (146 atoms): 124 to 211 s each on 32 vCPUs (Intel Xeon).", "r²SCAN relaxation between two leads, in our DFT code (189 atoms): 1,617 s on 32 vCPUs (Intel Xeon).", "r²SCAN transmission in our DFT code (277 atoms): 568 s on one H100.", "PBEsol transmission in our DFT code (277 atoms): 555 s on one H100.", "LAK transmission in our DFT code, 2 runs (277 atoms): 736 to 870 s each on one H100.", "PBEsol+SOC transmission in our DFT code, 2 runs (277 atoms): 3,503 to 4,831 s each on one H100.", "r²SCAN transmission in our DFT code (277 atoms): 18,783 s on 32 vCPUs (Intel Xeon).", "PBEsol transmission in our DFT code (277 atoms): 10,250 s on 32 vCPUs (AMD EPYC)."]}